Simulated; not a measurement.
{"formula": "CsYTe3O8", "space_group": "R-3", "property": "band gap", "method": {"name": "HSE06, without phonons or spin–orbit coupling, but for the values that name the coupling", "program": "dft"}, "notes": ["HSE06's band edges were sought on its k-mesh, at points where the ground state's bands lie at or near their edges, and where its own levels pointed to a narrower gap. So a place that symmetry doesn't fix is usually taken from those bands, and is only rough.", "The change that spin–orbit coupling makes to the gap is from HSE06 made self-consistent with it.", "Coordinates of k are in the reciprocal axes of the conventional cell."], "values": {"band_gap_eV": 4.67, "gap_type": "indirect", "valence_top_at": "near k = (0, 0.39, 0.55)", "conduction_bottom_at": "near k = (0.65, −0.29, 0.49)", "least_direct_gap_eV": 4.73, "least_direct_gap_at": "near k = (0.48, −0.19, 0.17)", "band_gap_with_spin_orbit_eV": 4.62, "least_direct_gap_with_spin_orbit_eV": 4.7}, "structure": {"cell": {"a": 7.341, "c": 29.149}, "sites": [["Cs", "6c", 0, 0, 0.1422], ["Y", "3a", 0, 0, 0], ["Y", "3b", 0, 0, 0.5], ["Te", "18f", 0.0011, 0.4972, 0.9402], ["O", "6c", 0, 0, 0.261], ["O", "6c", 0, 0, 0.383], ["O", "18f", 0.0062, 0.2486, 0.9515], ["O", "18f", 0.0413, 0.5244, 0.1227]], "relaxed_in": "r²SCAN", "starting_structure": "a measured one from the Crystallography Open Database"}, "ground_state": {"method": "r²SCAN", "program": "dft", "energy_above_hull_meV_per_atom": 0, "band_gap_eV": 3.85, "band_gap_with_spin_orbit_eV": 3.81, "magnetic_order": "none"}, "notes_on_the_results": {"on_the_method": {"known_error": "In our tests on crystals other than halides to which it gave 4 to 6 eV, HSE06 missed 14 measured band gaps by 0.4 eV on average, nearly always too narrow, and 28 edges of absorption by as much, either way."}}, "run_times": {"this_property": ["HSE06 single point with band energies, 2 runs (26 atoms, 16 k-points): 29 s (bands at 5 k-points) and 33 s (bands at 3 k-points) on 16 vCPUs (AMD EPYC).", "HSE06+SOC single point with band energies (26 atoms, 16 k-points, bands at 3 k-points): 5.7 min on 16 vCPUs (AMD EPYC).", "Together these used 1.8 vCPU-hours."]}}